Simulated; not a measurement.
{"what": "Modifying a surface, as before an etch: added Cl, on bare GaAs(110)", "coverage": "18 Cl atoms in the cell, which is 13.3 per nm², or 3 for each (1×1) cell of the unreconstructed face", "series": "The coverage changes, through 2, 4, 6, 8, 12, 16, 18 and 24 in the cell.", "method": "Plane-wave PAW DFT in our DFT code, with a smooth cutoff centred on 570 eV, a Γ-centred 3×3 mesh, a dipole correction, and Gaussian smearing of 0.02 eV, extrapolated to zero. Slabs and gases were relaxed in r²SCAN+rVV10. RPBE, rev-vdW-DF2 and HSE06 are single points on the r²SCAN+rVV10 structures and lattice, and of those only rev-vdW-DF2 has dispersion. The cell keeps the untreated lattice, so a modified layer can be strained. Energies have no zero-point, thermal or spin–orbit terms, and none is a barrier. Each slab's energy had a search for lower electronic states, spin-polarised ones included (a lighter one in HSE06). Each gas is the lowest of a few shapes, in each functional's own lowest spin, which needn't be the measured ground state.", "starting_surface": "Ga₃₀As₃₀, over 135.3 Å². The slab was cut from the bulk crystal, with 5 atomic layers and a bare, relaxed back. The lowest 2 are held.", "search": "Basin hopping with short anneals, on the learned potentials PET-MAD-XS and PET-MAD-S (1.6), which have no spin, tried 22,207 structures, with the added atoms on the surface, in its bonds and beneath it. From the lowest, 400 more were tried on another learned potential. In at least one round the lowest there didn't count, as part of its layer had come off or stood too high. The lowest structures on like materials, at a neighbouring coverage (after a further search) and with other added elements were also tried here, first on a learned potential. The structure shown was missed by this coverage's own search, and found by a further search from a neighbouring coverage's lowest. The surface's own atoms could move, but none was added or lost. A structure didn't count if a molecule had come off, if two like added atoms had bonded, if one lay among the held atoms, or if it stood over 6 Å above the starting top. DFT calculated 24 of them and relaxed 13, with PET-MAD-S choosing the optimiser's steps. The lowest in this cell needn't be the real surface's form, nor one that it can reach.", "known_errors": "This kind's check against measurements passed for structures, and missed for energies and levels. In r²SCAN+rVV10, 25 bond lengths of adatoms on metals, Si and Ge were off by a mean 1.3% (0.03 Å), and the commonest site was right in all 30 layers, though for I on Ni(100) the lowest structure was a rebuilt one, and not the measured overlayer. It overbound H, O, Cl and I on metals by a mean 12% of the bond to the free atom (0.41 eV in 14 cases, against a mark of 8%), and by 28% in the four with a halogen. On those 14, rev-vdW-DF2 erred by 12% and RPBE by 5%. They take the lowest calculated coverage, which can be below the measured one. In r²SCAN+rVV10, eight changes of a work function, ionisation energy or electron affinity were off by a mean 38% (0.51 eV, against a mark of 25%), and 11 of 12 measured signs were right. The largest error was 87% (2.6 eV), for O on diamond, where the search found a rebuilt layer that the real surface needn't have. No binding energy was checked on a semiconductor. Against nine measured enthalpies of reactions among main-group gases, the bare electronic energies were off by a mean 2% (0.16 eV) in r²SCAN+rVV10, 8% in RPBE, 5% in rev-vdW-DF2 and 2% in HSE06. Against four of tungsten's fluorides, which also lack spin–orbit coupling, r²SCAN+rVV10 overbound by a mean 7% (0.9 eV). Removal energies haven't been checked against measurements, and aren't etch rates. They can jump by several eV between coverages, with how well the hole heals. Of about 1,600 whose remaining atoms another calculation also reached, a fifth were over 10% lower with the rest in its lowest known form. RPBE's removal energies can be far below the others'. In one test each on Si, TiN and HfO₂, relaxing the slabs in RPBE at its own volume raised them by 1, 5 and 19% (up to 0.65 eV), which closed under a fifth of that difference. A second search, twice as hard and from another seed, ended over 0.05 eV a cell above or below the first in 3 of 78 plain overlayers, and in 33 of 76 rebuilt layers. Those 33 differed by a median 3% of the mean reaction energy (0.04 eV), and four by over 10%. On the same structures and one k-point, VASP differed from our DFT code by a mean 0.7% in both 173 reaction energies (0.01 eV) and 100 removal energies (0.03 eV). Lower structures can still have been missed. A rebuilt layer's shift of levels depends on the structure that its search ended in, which all the methods share. In 76 such layers a second search moved it by a mean 22% (0.24 eV) in r²SCAN+rVV10, and by up to 2 eV, with a change of sign. It moved 78 plain overlayers' shifts by a mean 4%, and seven of those by 0.05 to 0.5 eV.", "lowest_structure_in_r²SCAN+rVV10": "Back bonds broken in the cell: 20. Added atoms that lie beneath a neighbour: 9. Atoms other than H, N, O, S and halogens that lie over 1.2 Å from the starting places that they best match: 5 As (up to 3.1 Å) and 6 Ga (up to 5.0 Å; 5 lifted by over 1.5 Å, and at most 4.5). With so many moved, another matching of the atoms could give far fewer broken and new bonds. New bonds among the surface's own atoms: 8 As–As and 3 As–Ga.", "reaction_energies_eV (negative is downhill)": [{"reaction": "1/2 Cl₂(g) → Cl(surface)", "mean_from_the_starting_surface": {"r²SCAN+rVV10": -1.66, "RPBE": -1.26, "rev-vdW-DF2": -1.53, "HSE06": -1.44}, "methods_on_its_sign": "they agree", "mean_from_16_to_18_in_the_cell": {"r²SCAN+rVV10": -1.46, "RPBE": -1.08, "rev-vdW-DF2": -1.3, "HSE06": -1.25}}, {"reaction": "Cl(g) → Cl(surface)", "mean_from_the_starting_surface": {"r²SCAN+rVV10": -2.97, "RPBE": -2.55, "rev-vdW-DF2": -2.94, "HSE06": -2.75}, "methods_on_its_sign": "they agree"}, {"reaction": "HCl(g) → Cl(surface) + 1/2 H₂(g)", "mean_from_the_starting_surface": {"r²SCAN+rVV10": -0.7, "RPBE": -0.35, "rev-vdW-DF2": -0.66, "HSE06": -0.46}, "methods_on_its_sign": "they agree"}], "taking_off_an_atom": {"about": "The energy to take one atom of the surface into the gas, alone or with ligands from within 5 Å. PET-MAD-S ranked up to 12 unlike atoms that have enough within that reach, mostly with only their own and the nearest others, and DFT relaxed what the easiest of those left behind. That had no further search, so each value is an upper bound on its reaction's energy in this cell. A lone atom was taken from a modified site. Bonds and moves are net changes, since a like atom can drop into the hole. Only these products were tried.", "from_this_surface": [{"leaves_as": "GaCl₂(g)", "its_unpaired_electrons_in_r²SCAN+rVV10": 1, "energy_eV": {"r²SCAN+rVV10": 2.97, "RPBE": 1.84, "rev-vdW-DF2": 2.69, "HSE06": 2.54}, "methods_on_the_sign": "they agree", "bonds_cut": {"Ga–Cl": 2}, "net_bonds_gained_by_the_rest": {"Ga–Cl": -1}, "its_ligands": "It had 2 of its 2 ligands already.", "atoms_tried": 6, "largest_move_of_the_rest_Å": 1.13, "doubts": ["Some of these results are doubtful; see the notes after them."], "notes_on_the_results": {"doubts": ["It has little or no gap in r²SCAN+rVV10, and the mesh was chosen for a slab with one."]}}, {"leaves_as": "GaCl₃(g)", "its_unpaired_electrons_in_r²SCAN+rVV10": 0, "energy_eV": {"r²SCAN+rVV10": 0.93, "RPBE": -0.17, "rev-vdW-DF2": 0.79, "HSE06": 0.27}, "methods_on_the_sign": "they disagree, though the two with dispersion agree", "bonds_cut": {"Ga–Cl": 3}, "its_ligands": "It had 3 of its 3 ligands, but by the net change it left 1 of those behind, and took 1 from other atoms.", "atoms_tried": 6, "largest_move_of_the_rest_Å": 1.64}, {"leaves_as": "AsCl₃(g)", "its_unpaired_electrons_in_r²SCAN+rVV10": 0, "energy_eV": {"r²SCAN+rVV10": 3.08, "RPBE": 1.05, "rev-vdW-DF2": 2.7, "HSE06": 2.0}, "methods_on_the_sign": "they agree", "bonds_cut": {"As–As": 2, "Ga–Cl": 3}, "net_bonds_gained_by_the_rest": {"Ga–Cl": 1}, "its_ligands": "It had 1 of its 3 ligands, and took 2 from other atoms.", "atoms_tried": 6, "largest_move_of_the_rest_Å": 3.29}, {"leaves_as": "GaCl(g)", "its_unpaired_electrons_in_r²SCAN+rVV10": 0, "energy_eV": {"r²SCAN+rVV10": 2.78, "RPBE": 1.81, "rev-vdW-DF2": 2.26, "HSE06": 2.37}, "methods_on_the_sign": "they agree", "bonds_cut": {"Ga–Cl": 3}, "net_bonds_gained_by_the_rest": {"As–Cl": 1, "Ga–Cl": -1}, "its_ligands": "It had 1 of its 1 ligand already.", "atoms_tried": 6, "largest_move_of_the_rest_Å": 2.06}], "from_the_starting_surface": [{"leaves_as": "Ga(g)", "its_unpaired_electrons_in_r²SCAN+rVV10": 1, "energy_eV": {"r²SCAN+rVV10": 5.01, "RPBE": 3.89, "rev-vdW-DF2": 4.36, "HSE06": 4.7}, "methods_on_the_sign": "they agree", "bonds_cut": {"As–Ga": 3}, "net_bonds_gained_by_the_rest": {"As–As": 1}, "atoms_tried": 2, "largest_move_of_the_rest_Å": 1.27}]}, "the_modified_layer": {"about": "All in r²SCAN+rVV10, as means over each group. For the surface's own atoms, two numbers are the values before and after the modification. Bonds are judged by distance. A back bond joins two of the starting surface's atoms, other than H and terminal groups, and counts as broken once it's 25% longer or another atom has gone into it. ICOHP (more negative for a stronger covalent bond, and not a bond energy) and the bond order ICOBI come from our DFT code's own, still provisional projection, and compare only between bonds of the same elements. Bader's charges are left out where their basins are in doubt. Löwdin's depend on the projection, and show only trends.", "added_atoms": [{"atoms": "8 Cl, bonded to 1 Ga", "height_over_those_Å": 1.62, "Bader_charge_e": -0.57, "Löwdin_charge_e": -0.22, "Cl–Ga": {"length_Å": 2.146, "range_Å": [2.1, 2.24], "ICOHP_eV": -6.83, "ICOBI": 0.92}}, {"atoms": "7 Cl, bonded to 2 Ga, with at least one of those over 0.6 Å above it", "height_over_those_Å": 0.07, "Bader_charge_e": -0.59, "Löwdin_charge_e": -0.13, "Cl–Ga": {"length_Å": 2.362, "range_Å": [2.25, 2.63], "ICOHP_eV": -4.22, "ICOBI": 0.55}}, {"atoms": "2 Cl, bonded to 1 Ga, with at least one of those over 0.6 Å above it", "height_over_those_Å": -0.8, "Bader_charge_e": -0.56, "Löwdin_charge_e": -0.23, "Cl–Ga": {"length_Å": 2.124, "ICOHP_eV": -7.06, "ICOBI": 0.93}}, {"atoms": "1 Cl, bonded to 1 As", "height_over_those_Å": 0.86, "Bader_charge_e": -0.5, "Löwdin_charge_e": -0.19, "Cl–As": {"length_Å": 2.243, "ICOHP_eV": -4.76, "ICOBI": 0.79}}], "lowest_and_highest_added_atom_over_the_starting_top_Å": [-0.74, 5.79], "mean_distance_to_the_nearest_like_added_atom_Å": {"Cl": 3.45}, "the_surface's_atoms": [{"atoms": "1 As, bonded to 1 Cl of the added atoms", "rise_Å": 0.04, "Bader_charge_e": [-0.63, 0.65], "change_of_Löwdin_charge_e": 0.6, "back_bonds_an_atom": {"before": 3.0, "kept": 0.0, "broken": 3.0, "new": {"As": 2.0}}}, {"atoms": "4 Ga, bonded to 1 Cl of the added atoms", "rise_Å": -0.16, "Bader_charge_e": [0.73, 0.92], "change_of_Löwdin_charge_e": 0.14, "back_bonds_an_atom": {"before": 4.0, "kept": 3.0, "broken": 1.0}, "kept_back_bonds": {"to": "As", "length_Å": [2.46, 2.455], "ICOHP_eV": [-4.89, -4.95], "ICOBI": [0.786, 0.809]}}, {"atoms": "1 Ga, bonded to 2 Cl of the added atoms", "rise_Å": 1.36, "Bader_charge_e": [0.68, 1.14], "change_of_Löwdin_charge_e": 0.1, "back_bonds_an_atom": {"before": 3.0, "kept": 1.0, "broken": 2.0, "new": {"As": 1.0}}, "kept_back_bonds": {"to": "As", "length_Å": [2.417, 2.465], "ICOHP_eV": [-5.55, -4.87], "ICOBI": [0.987, 0.746]}}, {"atoms": "1 lifted Ga, bonded to 2 Cl of the added atoms", "rise_Å": 1.71, "Bader_charge_e": [0.68, 1.12], "change_of_Löwdin_charge_e": 0.13, "back_bonds_an_atom": {"before": 3.0, "kept": 1.0, "broken": 2.0, "new": {"As": 1.0}}, "kept_back_bonds": {"to": "As", "length_Å": [2.417, 2.483], "ICOHP_eV": [-5.55, -4.54], "ICOBI": [0.986, 0.729]}}, {"atoms": "4 lifted Ga, bonded to 4 Cl of the added atoms", "rise_Å": 3.74, "Bader_charge_e": [0.68, 1.55], "change_of_Löwdin_charge_e": 0.38, "back_bonds_an_atom": {"before": 3.0, "kept": 0.0, "broken": 3.0, "new": {"As": 0.2}}}], "broken_back_bonds_in_the_cell": 20}, "levels_eV": {"about": "The edges are the highest filled and lowest empty levels on the mesh, from the vacuum over the top face. The whole slab's are often states of its untreated back, so the upper half's take only levels with a third or more of their weight above about the starting slab's middle, and can jump by 1 eV or more as a level crosses that share. They are a thin slab's, which may be surface states, and aren't the bulk's ionisation energy or electron affinity.", "edges": {"r²SCAN+rVV10": {"before": {"whole_slab": [-5.17, -4.08], "upper_half": [-5.17, -4.08]}, "after": {"whole_slab": [-6.71, -5.41], "upper_half": [-7.0, -5.4]}}, "HSE06": {"before": {"whole_slab": [-5.33, -3.91], "upper_half": [-5.33, -3.91]}, "after": {"whole_slab": [-6.95, -5.29], "upper_half": [-7.27, -5.24]}}}, "rise_of_the_vacuum_level_over_the_held_atoms'_potential": {"r²SCAN+rVV10": 1.46, "RPBE": 1.48, "rev-vdW-DF2": 1.44, "HSE06": 1.54}}, "other_structures": {"others_that_r²SCAN+rVV10_relaxed_to_within_0.01_to_0.2_eV_a_cell": 1, "some_with_other_sites_or_bonds (which needn't be the next lowest)": [{"r²SCAN+rVV10_energy_above_this_one_eV_a_cell": 1.09, "added_atoms": "10 Cl bonded to 1 Ga; 3 Cl bonded to 1 Ga, with at least one of those over 0.6 Å above it; 3 Cl bonded to 2 Ga, with at least one of those over 0.6 Å above it; 1 Cl bonded to 1 As and 1 Ga; 1 Cl bonded to 2 Ga. Broken bonds of the surface's own: 18. New ones: 10."}]}, "structure": {"about": "Relaxed in r²SCAN+rVV10, in Cartesian Å, and without its 36 deepest atoms.", "cell": [[11.98, 0.0, 0.0], [0.0, 11.295, 0.0], [0.0, 0.0, 28.0]], "added": ["Cl 11.15 10.71 16.25", "Cl 1.25 7.31 16.05", "Cl 4.96 5.34 16.02", "Cl 1.86 4.19 14.12", "Cl 1.42 9.79 13.52", "Cl 7.17 6.74 13.38", "Cl 3.64 7.20 13.30", "Cl 4.00 0.95 13.30", "Cl 11.64 1.54 13.24", "Cl 8.31 2.82 13.10", "Cl 10.12 9.59 12.99", "Cl 4.99 4.04 12.65", "Cl 0.17 6.72 12.61", "Cl 6.26 9.48 11.36", "Cl 2.31 2.43 10.51", "Cl 10.19 7.58 10.24", "Cl 9.91 1.53 9.89", "Cl 1.89 6.96 9.72"], "others": ["Ga 1.75 6.29 14.28", "Ga 11.60 10.95 14.21", "Ga 5.36 5.80 14.01", "Ga 11.85 8.80 11.64", "Ga 7.02 3.43 11.50", "Ga 3.94 0.82 11.15", "As 3.08 9.96 10.53", "As 7.70 10.97 10.50", "As 0.68 10.69 10.31", "As 6.08 1.55 10.18", "As 7.54 5.43 10.17", "As 5.19 6.16 9.88", "As 11.92 4.50 8.56", "Ga 5.76 8.10 8.36", "As 7.75 9.74 8.31", "Ga 2.01 3.26 8.31", "As 4.24 4.45 8.27", "As 3.87 9.71 8.24", "Ga 9.93 8.59 8.19", "Ga 10.16 2.91 8.14", "As 8.01 4.17 8.14", "As 0.08 9.80 8.13", "Ga 6.03 2.77 8.05", "Ga 1.95 8.26 7.92"]}, "run_times": ["r²SCAN+rVV10 relaxation of the starting surface in our DFT code, with other functionals' single points (60 atoms): 781 s on 16 vCPUs (AMD EPYC).", "r²SCAN+rVV10 relaxations of a gas in our DFT code, with other functionals' single points, 9 runs (1 to 4 atoms): 29 to 1,424 s each on 8 vCPUs (AMD EPYC, Intel Xeon).", "relaxations with the treatment undone, on the learned potential PET-MAD-S (1.6): 41 s on 16 vCPUs (AMD EPYC 9755).", "r²SCAN+rVV10 relaxations of the surfaces that products leave behind, in our DFT code, with other functionals' single points (59 atoms): 2,454 s on 16 vCPUs (AMD EPYC).", "HSE06 single points in our DFT code, from r²SCAN+rVV10's states (60 atoms): 89 s on one H200.", "basin hopping on the learned potentials PET-MAD-XS and PET-MAD-S (1.6), 6 runs (78 atoms): 1,383 to 4,717 s each on 16 vCPUs (AMD EPYC, Intel Xeon).", "random changes to structures, with no calculation, 2 runs: 4 to 5 s each on 4 vCPUs (AMD EPYC, Intel Xeon).", "relaxations with a learned potential, and not DFT, 7 runs (78 atoms): 1 to 35 s each on one shared H100.", "r²SCAN+rVV10 relaxations of a coverage's candidates in our DFT code, with other functionals' single points, 2 runs (78 atoms): 2,401 to 4,415 s each on 16 vCPUs (AMD EPYC, AMD EPYC 9755).", "r²SCAN+rVV10 relaxations of the surfaces that products leave behind, in our DFT code, with other functionals' single points (75 atoms): 14,277 s on 32 vCPUs (AMD EPYC 9755).", "HSE06 single points in our DFT code, from r²SCAN+rVV10's states (78 atoms): 248 s on one H100.", "a look for atoms to remove, on the learned potential PET-MAD-S (1.6): 53 s on 32 vCPUs (AMD EPYC 9755)."]}